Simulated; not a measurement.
{"formula": "Ba2YMnS5", "space_group": "Cmc2_1", "property": "Bader charges", "method": {"name": "r²SCAN+rVV10, with Bader's analysis of the density", "program": "our DFT code", "known_error": "In our tests on over 100 crystals, our DFT code's and VASP's mean charges of an element differed by 0.01 e in the median, and by about 0.3 e at most, in perchlorates, where our DFT code's match a calculation with all the electrons."}, "notes": ["Sites are numbered by element in the order of the structure's list, and are given only where an element's atoms differ by 0.05 e or more.", "A Bader charge is not an oxidation state: in a salt it's usually smaller, and in an alloy it also counts how the atoms share the space.", "Our own script averages the atoms' charges, and gives any maximum of the density on a bond between two like atoms of a non-metal or metalloid to those atoms.", "The remaining notes are on the crystal's structure and ground state.", "r²SCAN+rVV10 can choose the wrong magnetic order, or give one to a crystal that really has none."], "caution": "The crystal's structure or ground state is in some doubt; see the notes after the results.", "structure": {"cell": {"a": 4.165, "b": 17.641, "c": 12.661}, "sites": [["Ba", "4a", 0, 0.1226, 0], ["Ba", "4a", 0, 0.1282, 0.3543], ["Y", "4a", 0, 0.1974, 0.6644], ["Mn", "4a", 0, 0.4459, 0.2566], ["S", "4a", 0, 0.0326, 0.6814], ["S", "4a", 0, 0.3078, 0.0262], ["S", "4a", 0, 0.3172, 0.3136], ["S", "4a", 0, 0.3448, 0.6761], ["S", "4a", 0, 0.5005, 0.4137]], "relaxed_in": "r²SCAN+rVV10", "starting_structure": "a calculated one from the Alexandria database"}, "values": {"mean_charges_e": {"Ba": 1.49, "Y": 2.01, "Mn": 1.21, "S": -1.24}, "charges_of_unlike_sites_e": {"S1": -1.14, "S2": -1.36, "S3": -1.31, "S4": -1.36, "S5": -1.03}, "mean_basin_volumes_Å3": {"Ba": 25.7, "Y": 14.7, "Mn": 12.1, "S": 30.9}}, "ground_state": {"method": "r²SCAN+rVV10", "program": "our DFT code", "energy_above_hull_meV_per_atom": 57, "magnetic_order": "antiferromagnetic"}, "notes_on_the_results": {"notes": ["The remaining notes are on the crystal's structure and ground state.", "Against the structure on which the magnetic orders were first compared, the lowest one's relaxation shifts atoms by up to 0.10 Å.", "Calculated moments can open a gap as narrow as this crystal's in one that is really a metal, as r²SCAN's do in TaSe₂, though a real gap may also be wider."]}, "run_times": {"this_property": ["Our DFT code, r²SCAN+rVV10 single point with Bader charges (36 atoms, 96 k-points, spin-polarised): 2.8 min on 16 vCPUs (AMD EPYC)."]}}